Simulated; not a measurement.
{"formula": "MgZnO2", "space_group": "Pmc2_1", "property": "barrier to an ion's migration", "of": {"ion": "Mg", "charge": 2, "mechanism": "vacancy", "path": "the easiest"}, "method": {"name": "r²SCAN in a supercell, on paths from nudged elastic bands in the learned potential PET-MAD", "program": "The DFT code, with UPET 0.3.1 and ASE 3.30 for the paths", "known_error": "For doubly charged ions in crystals without moments we have compared only four barriers with measurements, which plain r²SCAN missed by 0.1 to 0.3 eV, three of them too low."}, "notes": ["The barrier is the least energy, above the lowest form of one isolated vacancy, at which the hops that were found join into an endless path. The energy to make the vacancy, its binding to other defects, and zero-point motion are left out.", "The supercell has 64 atoms and repeats every 10.0 Å, with the crystal's lattice held. The vacancy is made by removing Mg²⁺, against a uniform background charge, so no polaron goes with it.", "The potential's own values and the size corrections come from structures that the learned potential PET-MAD relaxed and DFT didn't. The potential was trained on r²SCAN, and has no notion of charge.", "Each energy has its own size correction, for the strain between the defect and its periodic copies, which the potential finds in a cell of 256 atoms. By a sum over point charges, the charge's interaction with its copies makes the barrier too high by about 0.6 eV divided by the static permittivity, which wasn't calculated.", "The limiting hop is that of DFT's path, and needn't be the one that sets the potential's own barrier.", "Fixed settings of the search for hops, unless a run says otherwise: BFGS relaxes the defect's forms to 0.015 eV/Å or for 150 steps, whichever comes first. A band starts with 5 to 9 images between its ends, and has springs of 1 eV/Å² and the improved tangent. FIRE moves it to 0.3 eV/Å or for 25 steps, and then, with its top image climbing and looser limits for the others, to 0.04 eV/Å or for 80 steps. A band that passes a resting place is split there. A top image that hasn't settled is then moved on its own, by BFGS. A hop is given up if its ends relax to other places, if over 0.12 eV/Å is left on its top image, or if an atom jumps over 2.2 Å between images. In a larger cell BFGS relaxes each form and saddle to 0.01 eV/Å or for 110 steps, with a saddle kept from moving along its band. Any band still running 120 minutes into the search is stopped, and so is any relaxation at 180 minutes.", "Fixed settings of DFT's correction of a hop: it takes up to 10 quasi-Newton steps, which start from the potential's force constants and move no atom over 0.2 Å. They end once the next is predicted to change the energy by under 0.02 eV, or 0.06 after the last that is allowed, and that change is added. A saddle whose first forces reach 0.15 eV/Å (rms) is also tested by a step off it, if any step is left.", "The remaining notes are on the crystal's structure and ground state.", "The gap in r²SCAN is typically 20 to 30% too narrow, by our tests."], "caution": "Some of these results are doubtful; see the notes after them.", "structure": {"cell": {"a": 3.265, "b": 5.614, "c": 5.153}, "sites": [["Mg", "2a", 0, 0.1706, 0], ["Zn", "2b", 0.5, 0.3329, 0.5002], ["O", "2a", 0, 0.1638, 0.6163], ["O", "2b", 0.5, 0.3324, 0.1146]], "relaxed_in": "r²SCAN", "starting_structure": "an ordered model of a disordered alloy, made by putting other elements into a structure from the Materials Project or the Crystallography Open Database and relaxing it with the learned potential PET-OMat"}, "values": {"barrier_eV": 1.19, "path_crosses_the_crystal": "along a", "hops_calculated_in_DFT": [{"between": "two Mg sites", "length_Å": 3.26, "direction": "along a", "saddle_above_the_lowest_form_eV": 1.19}, {"between": "two Mg sites", "length_Å": 3.21, "direction": "in the bc plane", "saddle_above_the_lowest_form_eV": 1.21}], "neighbours_of_the_moving_ion": {"at_the_limiting_saddle": "3 O at 1.86 to 2.06 Å, 2 more O at 2.53 to 2.56 Å and 2 Zn at 2.67 to 2.80 Å", "nearest_other_atom_there": "O at 2.95 Å", "nearest_O_there_had_they_not_moved": "1.68 to 2.14 Å", "nearest_O_when_it_is_on_its_lattice_site": "4 at 1.97 Å"}, "size_correction_in_the_barrier_eV": -0.03, "by_the_learned_potential_alone": {"barrier_eV": 1.13, "energies_along_the_limiting_hop_without_size_correction_eV": [0.0, 0.43, 1.06, 1.25, 1.24, 1.24, 1.07, 0.45, 0.0], "limiting_hop_bows_by_Å": 0.6}}, "ground_state": {"method": "r²SCAN", "program": "dft", "energy_above_hull_meV_per_atom": 51, "magnetic_order": "none"}, "notes_on_the_results": {"notes": ["On the potential's vacancy and saddle, r²SCAN found forces of 0.12 eV/Å (rms). Relaxing them in r²SCAN moved atoms by up to 0.06 Å. That took 1 step for the vacancy and 1 step for the saddle.", "By the potential alone, on structures that it relaxed and with its size corrections, joining hops into one network in the ac plane takes 0.08 eV more than its own easiest path.", "Joining hops into one network in all three directions takes 2.57 eV, by a calculation that rests partly on structures which only the potential relaxed. The 2.57 eV is by Mg's own sites alone, and a path by way of Zn's is probably lower.", "In the supercell the potential has 1.29 eV for the saddle that limits its own easiest path, and on the same structures, with no atom moved, a second potential, PET-OMat, has 1.28 eV.", "The search follows a limited number of forms and hops, and can miss a lower path. Of 8 candidate hops, 6 were followed to a saddle, and 1 of those proved to be several hops in a row."]}, "run_times": {"this_property": ["The learned potential PET-MAD, relaxations and nudged elastic bands for a vacancy's hops (63 atoms, at least 6 paths, minima and saddles relaxed again with 255 atoms): 16 min on 16 vCPUs (Intel Xeon).", "The learned potential PET-MAD, finite-difference Hessian to precondition DFT's steps, 3 runs (63 atoms): 41 to 48 s each on 4 vCPUs (AMD EPYC), summing to 2.3 min.", "r²SCAN single point, 6 runs (63 atoms, 1 k-point, charged cell): 11 to 15 s each on 4 vCPUs (AMD EPYC), summing to 80 s.", "Together these used 4.4 vCPU-hours."]}}